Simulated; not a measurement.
{"formula": "SrNbO3", "space_group": "I4/mcm", "property": "plasma frequency and Fermi velocity", "method": {"name": "r²SCAN", "program": "The DFT code and BoltzTraP2 26.3.1", "known_error": "In our tests on 28 metals, its plasma frequencies missed the measured ones by 13% in the median and were mostly too high, most of all in the magnets Fe and FeSn, at 1.7 and 2.6 times the measured."}, "notes": ["BoltzTraP2 interpolated the bands from 349 irreducible k-points. The sums over the Fermi surface are at 300 K, without spin–orbit coupling. The plasma frequency is Drude's, unscreened. All electrons are taken to have one mean free path λ, which isn't calculated. Correlations that make electrons heavier are left out.", "The remaining notes are on the crystal's structure and ground state.", "A measured crystal that otherwise matches it is reported with a distortion to a lower symmetry, which the calculated one lacks."], "values": {"plasma_frequency_eV": 4.76, "rms_fermi_velocity_1e5_m_per_s": 6.8, "resistivity_times_mean_free_path_1e-16_ohm_m2": 14.8, "lowest_plasma_frequency_eV": 4.71, "highest_plasma_frequency_eV": 4.84, "resistivity_times_mean_free_path_along_best_axis_1e-16_ohm_m2": 14.5, "resistivity_times_mean_free_path_along_worst_axis_1e-16_ohm_m2": 14.9}, "structure": {"cell": {"a": 5.684, "c": 8.108}, "sites": [["Sr", "4b", 0, 0.5, 0.25], ["Nb", "4c", 0, 0, 0], ["O", "4a", 0, 0, 0.25], ["O", "8h", 0.2201, 0.7201, 0]], "relaxed_in": "r²SCAN", "starting_structure": "a calculated one from the Alexandria database"}, "ground_state": {"method": "r²SCAN", "program": "dft", "energy_above_hull_meV_per_atom": 1, "magnetic_order": "none"}, "notes_on_the_results": {"notes": ["The plasma frequency is 4.71 eV in the ab plane and 4.84 along c, with a root mean square of 4.76. On their own k-mesh, these sums have 0.25 states per eV and atom at the Fermi level.", "The resistivity times λ is 14.9 × 10⁻¹⁶ Ω m² in the ab plane and 14.5 along c, with a harmonic mean of 14.8."]}, "run_times": {"this_property": ["r²SCAN single point with band energies (10 atoms, 7×7×7 k-mesh, bands at 59 k-points): 17 s on 4 vCPUs (AMD EPYC).", "r²SCAN single point with band energies, 4 runs (10 atoms, 7×7×7 k-mesh): from 8 s (bands at 153 k-points) to 17 s (bands at 320 k-points) on 16 vCPUs (AMD EPYC), summing to 44 s.", "BoltzTraP2, band interpolation and Boltzmann transport, 3 runs (10 atoms, 3 bands): from 6 s (153 irreducible k-points) to 7 s (349 irreducible k-points) on 4 vCPUs (AMD EPYC), summing to 20 s.", "Together these used 14 vCPU-minutes."]}}